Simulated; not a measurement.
{"material": "anatase TiO₂, as a (101) film at +2% biaxial strain", "wanted": "its permittivity, soft modes and gap, as a capacitor's dielectric", "series": ["anatase TiO₂, as a (hkl) film at +2% biaxial strain: the film's plane changes", "anatase TiO₂, as a (101) film under biaxial strain: the strain changes"], "method": "Plane-wave PAW DFT in VASP 6.6.1 (a patched build, r10), at 0 K and without spin, in a neutral periodic cell, Ti₈O₁₆. It has a cutoff of 600 eV, mostly the GW potentials, a correction for Pulay stress, and 8 k-points, moved a quarter of a step off Γ. The learned potential PET-MAD searched for distortions from 33 shaken starts, and PBEsol relaxed its lowest minimum. Each functional relaxed the atoms and the lattice itself, and went on downhill wherever a vibration at Γ was unstable, alone or with a strain, whose stiffness was taken from the learned potential. So only distortions with this cell's period were tried. The film is a bulk cell with no surfaces, which can stretch and shear out of its plane. Its strain is counted from the stress-free cell's lattice in the same functional, made tetragonal at its own volume, and is positive in tension. Force constants are by central differences: along all 69 directions in PBEsol, and along the soft and polar ones (15 in r²SCAN+rVV10 and 15 in the LDA) in the others, with PBEsol's between the rest. Optical permittivities and Born charges are by perturbation theory, which VASP doesn't have for meta-GGAs. So each permittivity that is labelled r²SCAN+rVV10 has that functional's structure and forces, but PBEsol's optical part and Born charges on that structure. For fields of 1 MV/cm, the atoms are relaxed at fixed strain under the field's forces on their zero-field Born charges, with the symmetry that the field leaves. Gaps are on a finer mesh through Γ. A hybrid's is for the r²SCAN+rVV10 structure, as PBEsol's gap there plus the hybrid's change from it on a coarse mesh. The dielectric-dependent hybrid is PBE0 with its share of exact exchange set to 1 over PBEsol's mean optical permittivity there. G₀W₀'s gap is likewise PBEsol's plus its change, from PBEsol's orbitals in the primitive cell, with full-frequency screening and the basis extrapolated from cutoffs of 250 and 400 eV.", "definitions": "Permittivities are relative and at fixed strain, for one domain with classical ions at 0 K, and have no part from moving walls, hopping defects or carriers. a, b and c are the conventional axes of the ideal anatase structure, as this cell deforms them. Where it shears them, values along a, b and c are along the three perpendicular directions that lie nearest to them. A mean is a third of the trace. A numerical range is for every force constant being 0.1 eV/Å² stiffer or softer, and a permittivity is given as over a value where a direction that carries a dipole is too flat to resolve. The permittivity between two fields is the change in electric displacement over the change in field, each applied to the relaxed cell. An axis's soft mode is the lowest transverse vibration that gives at least a tenth of the ions' permittivity along it, or else the one that gives most. Where several give about a tenth, a slight change in the forces can change which that is. Even with no strain, a film's plane can split equal vibrations, and so their share. A negative frequency is an imaginary one. A polar distortion is one that allows a polarisation which the ions on their ideal sites wouldn't, and may be only a dopant's off-centring. Shifts are from the nearest ideal sites, less the anions' mean shift. Their polarisation has no part from the electrons, and includes that of the atoms that move around a dopant or vacancy, which isn't ferroelectricity. Space groups hold within 0.012 Å, and coordinations are Hoppe's effective ones. A cell's framework is the bonds of the cations on Ti's sites, up to 1.3 times each one's mean length. The cell counts as its phase while it keeps most of the ideal framework's bonds, gains few others, and keeps roughly its shape, so it may be tilted, distorted, or rebuilt around a dopant.", "known_errors": ["Against measurements, where the first method is judged by marks that were set beforehand. In these checks alone, a cell with any polar distortion counts as having a 1/ε of 0, since none of the measured crystals is ferroelectric.", "1/ε of rutile, anatase, SnO₂ and GeO₂ at room temperature, in r²SCAN+rVV10, PBEsol and the LDA: 7 values are off by a mean 27%, 31% and 21%, or with signs −23%, −31% and −19% (mark 20%). That misses.", "1/ε of rutile, titanates and BaZrO₃ under 50 K, in r²SCAN+rVV10, PBEsol and the LDA: 6 values are off by a mean 32%, 49% and 31%, or with signs −27%, −49% and −2.7% (mark 20%). That misses.", "1/ε between undoped oxides or their axes, in r²SCAN+rVV10, PBEsol and the LDA: 20 changes are off by 23%, 24% and 26% of their mean size (mark 50%); the sign is right in 20, 20 and 20 of 20 (mark 80%). That passes. Scored again afterwards, with each polar cell's own permittivity: 20 changes are off by 24%, 26% and 26% of their mean size; the sign is right in 20, 19 and 20 of 20.", "Anatase's soft mode under strain, with no measurement on strained rutile, in r²SCAN+rVV10, PBEsol and the LDA: 3 changes are off by 113%, 121% and 62% of their mean size (mark 50%); the sign is right in 3, 3 and 3 of 3 (mark 100%). That misses.", "SrTiO₃'s permittivity between ±1 MV/cm at room temperature, from a fit that is probably extrapolated, and which of two directions in rutile a field lowers more, in r²SCAN+rVV10, PBEsol and the LDA: 1 value is off by 39%, 54% and 17%, or with signs 39%, 54% and 17% (mark 30%); the sign is right in 1, 1 and 1 of 1 (mark 100%). That misses.", "Undoped oxides' soft modes at room temperature, in r²SCAN+rVV10, PBEsol and the LDA: 11 values are off by a mean 17%, 27% and 15%, or with signs −14%, −27% and −9% (mark 15%). That misses.", "Lattice constants from rutile to RuO₂, IrO₂ and SnO₂, in r²SCAN+rVV10, PBEsol and the LDA: 6 changes are off by 10%, 17% and 16% of their mean size (mark 20%); the sign is right in 6, 6 and 6 of 6 (mark 100%). That passes.", "Undoped oxides' lattice constants at room temperature, in r²SCAN+rVV10, PBEsol and the LDA: 12 values are off by a mean 0.2%, 0.3% and 1.2%, or with signs −0.2%, −0.3% and −1.2% (mark 0.5%). That passes.", "Undoped oxides' optical permittivity, which for the first method is PBEsol's on its structure, in r²SCAN+rVV10, PBEsol and the LDA: 7 values are off by a mean 15%, 16% and 15%, or with signs 15%, 16% and 15% (mark 10%). That misses.", "Undoped oxides' gaps, mostly optical ones, in HSE06, the dielectric-dependent hybrid, r²SCAN+rVV10, PBEsol and the LDA: 18 values are off by a mean 8%, 6%, 29%, 42% and 40%, or with signs −2.6%, 3.0%, −29%, −42% and −40% (mark 10%); 11 changes are off by 38%, 20%, 38%, 48% and 43% of their mean size (mark 50%); the sign is right in 10, 11, 10, 9 and 10 of 11 (mark 80%). That passes.", "A ferroelectric cell's permittivity is that of one frozen domain. So a dopant or strain that makes it more polar can lower it here, and yet raise it at room temperature, by bringing the Curie point nearer. No such permittivity has a check against measurements.", "A finer k-mesh moved a soft mode's force constant by up to 0.1 eV/Å² in rutile, anatase and SrTiO₃, which is about 3% of a permittivity of 100, and 30% of one of 1,000. Equivalent axes can differ by as much. Four cases were repeated whole on finer meshes, which moved their gaps by under 1%.", "In the first 63 repeats in Quantum ESPRESSO, with other potentials, PBEsol's 1/ε differed by a median 3%. Soft crystals differed more: KTaO₃'s permittivity was about 330 here and 2,500 there, and BaO's 109 and 75.", "The learned potential slightly favours polar forms. Of the first 135 cells that were searched again from another seed, two ended lower, by 1 and 4 meV per formula unit. "], "static_permittivity_normal_to_the_film": {"r²SCAN+rVV10": 46.6, "PBEsol": 49.7, "LDA": 42.3}, "static_permittivity_along_a_b_c": {"r²SCAN+rVV10": [51.6, 93.2, 28.6], "PBEsol": [54.8, 109, 30.5], "LDA": [46.7, 83.0, 28.3]}, "mean_static_permittivity": {"r²SCAN+rVV10": 57.8, "PBEsol": 64.8, "LDA": 52.7}, "optical_permittivity_along_a_b_c": {"PBEsol on the r²SCAN+rVV10 structure": [7.05, 6.66, 6.3], "PBEsol": [7.04, 6.64, 6.29], "LDA": [7.07, 6.69, 6.3]}, "normal to the film": {"static_permittivity's_numerical_range": {"r²SCAN+rVV10": [46.1, 47.0], "PBEsol": [49.1, 50.2], "LDA": [42.0, 42.7]}, "permittivity_between_fields_of_±1_MV_per_cm": {"r²SCAN+rVV10": 46.4, "PBEsol": 49.4, "LDA": 42.2}, "polarisation_gained_in_each_field_uC_per_cm2": {"r²SCAN+rVV10": [4.02, 4.02], "PBEsol": [4.28, 4.28], "LDA": [3.65, 3.65]}, "energy_stored_in_each_field_J_per_cm3": {"r²SCAN+rVV10": [2.01, 2.01], "PBEsol": [2.13, 2.13], "LDA": [1.81, 1.81]}}, "soft_mode_along_a_b_c_per_cm": {"r²SCAN+rVV10": [266, 185, 328], "PBEsol": [255, 169, 314], "LDA": [269, 192, 335]}, "its_share_of_the_ions'_permittivity": {"r²SCAN+rVV10": [0.78, 0.93, 0.98], "PBEsol": [0.77, 0.94, 0.98], "LDA": [0.69, 0.9, 0.98]}, "the_cell's_lowest_and_highest_optical_vibration_per_cm": {"PBEsol": [57, 791]}, "gap_eV": {"r²SCAN+rVV10": 2.57, "PBEsol": 2.17, "LDA": 2.15, "HSE06": 3.71, "dielectric-dependent hybrid": 3.52, "G₀W₀": 3.89}, "dielectric-dependent_hybrid's_share_of_exact_exchange": 0.15, "space_group": {"r²SCAN+rVV10": "C2/m", "PBEsol": "C2/m", "LDA": "C2/m"}, "a_b_c_A": {"r²SCAN+rVV10": [3.726, 3.85, 9.674], "PBEsol": [3.719, 3.845, 9.701], "LDA": [3.695, 3.817, 9.602]}, "angles_deg": {"r²SCAN+rVV10": [90.0, 91.4, 90.0], "PBEsol": [90.0, 91.4, 90.0], "LDA": [90.0, 91.5, 90.0]}, "volume_per_formula_unit_A3": {"r²SCAN+rVV10": 34.69, "PBEsol": 34.67, "LDA": 33.85}, "mean_polar_shift_of_Ti_along_a_b_c_A": {"r²SCAN+rVV10": [0.0, 0.0, 0.0], "PBEsol": [0.0, 0.0, 0.0], "LDA": [0.0, 0.0, 0.0]}, "as_a_film": {"normal_along_a_b_c": [0.93, 0.0, 0.37], "mean_stress_in_the_plane_GPa": {"r²SCAN+rVV10": 5.7, "PBEsol": 5.3, "LDA": 5.8}, "energy_over_the_stress-free_cell_meV_per_formula_unit": {"r²SCAN+rVV10": 25.0, "PBEsol": 23.1, "LDA": 24.9}}, "what_explains_them_in_r²SCAN+rVV10": {"by_element": {"Ti": {"mean_bond_A": 1.955, "shortest_bond_A": 1.915, "coordination": 5.9, "largest_shift_A": 0.04, "mean_PBEsol_born_charge_along_a_b_c_e": [6.73, 6.28, 5.72]}, "O": {"largest_shift_A": 0.03, "mean_PBEsol_born_charge_along_a_b_c_e": [-3.36, -3.14, -2.86]}}, "framework's_bonds": {"ideal": 48, "lost": 0, "new": 0}, "valence_edge": {"over_the_mean_potential_at_the_oxygen_cores_eV": 122.24, "elements'_shares": {"O": 0.98}}, "conduction_edge": {"over_the_mean_potential_at_the_oxygen_cores_eV": 124.81, "elements'_shares": {"Ti": 0.98}}}, "changes": {"from": "anatase TiO₂, as a (101) film at 0% biaxial strain", "1000 over the static permittivity normal to the film": {"r²SCAN+rVV10": 2.9, "PBEsol": 3.1, "LDA": 3.5, "methods_agree_on_the_sign": "yes"}, "1000 over the mean static permittivity": {"r²SCAN+rVV10": -3.7, "PBEsol": -3.9, "LDA": -3.4, "methods_agree_on_the_sign": "yes"}, "the permittivity between fields of ±1 MV/cm normal to the film": {"r²SCAN+rVV10": -7.0, "PBEsol": -8.9, "LDA": -7.4, "methods_agree_on_the_sign": "yes"}, "the gap, in eV": {"r²SCAN+rVV10": 0.02, "PBEsol": 0.03, "LDA": 0.04, "HSE06": 0.02, "dielectric-dependent hybrid": 0.02, "methods_agree_on_the_sign": "too close to tell"}}, "r²SCAN+rVV10_structure": {"cell_A": [[3.726, 3.85, -0.046], [3.726, -3.85, -0.046], [0.124, 0.0, -9.673]], "fractional_positions": {"Ti": "0.0032 0.5032 0.4966; 0.5032 0.0032 0.4966; 0.2468 0.2468 0.2534; 0.0032 0.0032 0.9966; 0.2468 0.7468 0.7534; 0.7468 0.2468 0.7534; 0.7468 0.7468 0.2534; 0.5032 0.5032 0.9966", "O": "0.9964 0.4964 0.2942; 0.9981 0.4981 0.7066; 0.9964 0.9964 0.7942; 0.4964 0.9964 0.2942; 0.2519 0.2519 0.0434; 0.2536 0.2536 0.4558; 0.4981 0.9981 0.7066; 0.9981 0.9981 0.2066; 0.2519 0.7519 0.5434; 0.2536 0.7536 0.9558; 0.4964 0.4964 0.7942; 0.7519 0.2519 0.5434; 0.7519 0.7519 0.0434; 0.7536 0.7536 0.4558; 0.7536 0.2536 0.9558; 0.4981 0.4981 0.2066"}}, "run_times": ["a search with the learned potential PET-MAD, 2 runs (24 atoms): 60 s each on 16 vCPUs (AMD EPYC).", "PBEsol relaxation in VASP, 4 runs (24 atoms): 116 to 240 s each on 16 vCPUs (AMD EPYC, Intel Xeon).", "PBEsol forces on displaced atoms in VASP, 2 runs (24 atoms): 558 to 746 s each on 16 vCPUs (AMD EPYC).", "r²SCAN+rVV10 relaxation in VASP, 2 runs (24 atoms): 473 to 640 s each on 16 vCPUs (AMD EPYC, Intel Xeon).", "PBEsol permittivity and Born charges by perturbation theory in VASP, 3 runs (24 atoms): 582 to 895 s each on 16 vCPUs (AMD EPYC, Intel Xeon).", "r²SCAN+rVV10 forces on displaced atoms in VASP, 3 runs (24 atoms): 581 to 898 s each on 16 vCPUs (AMD EPYC, Intel Xeon).", "r²SCAN+rVV10 relaxation under constant forces in VASP (24 atoms): 660 s on 16 vCPUs (AMD EPYC).", "r²SCAN+rVV10 levels on a fine mesh in VASP (24 atoms): 635 s on 16 vCPUs (AMD EPYC).", "PBEsol relaxation under constant forces in VASP (24 atoms): 119 s on 16 vCPUs (AMD EPYC).", "PBEsol levels on a fine mesh in VASP, 3 runs (24 atoms): 214 to 258 s each on 16 vCPUs (AMD EPYC).", "LDA relaxation in VASP, 2 runs (24 atoms): 190 to 226 s each on 16 vCPUs (Intel Xeon).", "LDA forces on displaced atoms in VASP, 2 runs (24 atoms): 302 to 484 s each on 16 vCPUs (AMD EPYC).", "LDA permittivity and Born charges by perturbation theory in VASP (24 atoms): 547 s on 16 vCPUs (AMD EPYC).", "LDA relaxation under constant forces in VASP (24 atoms): 146 s on 16 vCPUs (AMD EPYC).", "LDA levels on a fine mesh in VASP (24 atoms): 229 s on 16 vCPUs (AMD EPYC).", "HSE06 single point in VASP, 2 runs (24 atoms): 485 to 621 s each on 32 vCPUs (AMD EPYC, Intel Xeon).", "dielectric-dependent hybrid single point in VASP (24 atoms): 622 s on 32 vCPUs (AMD EPYC).", "PBEsol levels corrected by G₀W₀ in VASP (6 atoms): 812 s on 32 vCPUs (AMD EPYC)."]}